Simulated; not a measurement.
{"material": "Ni2Ga3", "structure_type": "space group P-3m1", "space_group": "P-3m1 (164)", "method": "Plane-wave PAW DFT, on a perfect, fully ordered crystal. r²SCAN, PBEsol and RPBE each relaxed it at 0 K within its space group, and searched its primitive cell for a lower electronic or magnetic state. Each keeps its own lattice. The main method is r²SCAN, whose lattice and moments any further method takes, with no such search. Spin–orbit coupling is left out unless it's named. The linearised Boltzmann equation was solved with harmonic phonons and their couplings from density-functional perturbation theory. It leaves out thermal expansion, anharmonicity, defects, and scattering by other electrons or by spins. A mean resistivity is that of the mean conductivity. A mean free path is the Fermi surface's ρλ over the resistivity, unless it's weighted by the current.", "lab_check": "This method missed its lab check. At room temperature the main method differed from the measured phonon-limited resistivities of 10 compounds by a factor of 1.6 on average (7 too low). Studies of one compound can differ by 70%. It differed from 16 less certain values, most of which include defects' resistance, by a factor of 1.9 on average (15 too low).", "conventional_cell_by_method": {"r²SCAN": {"a_A": 4.0196, "c_A": 4.8519}, "PBEsol": {"a_A": 4.012, "c_A": 4.845}, "RPBE": {"a_A": 4.1214, "c_A": 4.9561}}, "primitive_cell_in_r²SCAN": {"vectors_A": [[4.0196, 0.0, 0.0], [-2.0098, 3.4811, 0.0], [0.0, 0.0, 4.8519]], "fractional_sites": [["Ni", 0.3333, 0.6667, 0.142], ["Ni", 0.6667, 0.3333, 0.858], ["Ga", 0.0, 0.0, 0.0], ["Ga", 0.3333, 0.6667, 0.6406], ["Ga", 0.6667, 0.3333, 0.3594]]}, "by_method": {"r²SCAN": {"resistivity_uohm_cm": {"295 K": {"along a": 6.11, "along c": 8.91, "mean": 6.82}, "373 K": {"along a": 7.86, "along c": 11.5, "mean": 8.79}, "673 K": {"along a": 14.4, "along c": 21.0, "mean": 16.1}}, "at_295_K": {"mean_free_path_nm": {"along a": 19.1, "along c": 20.7}, "current_weighted_mean_free_path_nm": {"along a": 20.3, "along c": 22.3}}, "on_the_0_K_Fermi_surface": {"electron_phonon_coupling": 0.178, "transport_coupling": {"along a": 0.196, "along c": 0.174}, "log_mean_phonon_meV": 18.8, "squared_plasma_energy_eV2": {"along a": 35.3, "along c": 21.2}}}, "PBEsol": {"resistivity_uohm_cm": {"295 K": {"along a": 6.33, "along c": 9.22, "mean": 7.07}, "373 K": {"along a": 8.16, "along c": 11.9, "mean": 9.11}, "673 K": {"along a": 15.0, "along c": 21.7, "mean": 16.7}}, "at_295_K": {"mean_free_path_nm": {"along a": 17.8, "along c": 19.2}, "current_weighted_mean_free_path_nm": {"along a": 19.0, "along c": 20.7}}, "on_the_0_K_Fermi_surface": {"electron_phonon_coupling": 0.179, "transport_coupling": {"along a": 0.199, "along c": 0.177}, "log_mean_phonon_meV": 18.3, "squared_plasma_energy_eV2": {"along a": 34.7, "along c": 21.0}}}, "RPBE": {"resistivity_uohm_cm": {"295 K": {"along a": 7.92, "along c": 12.0, "mean": 8.93}, "373 K": {"along a": 10.2, "along c": 15.4, "mean": 11.5}, "673 K": {"along a": 18.5, "along c": 27.8, "mean": 20.8}}, "at_295_K": {"mean_free_path_nm": {"along a": 15.2, "along c": 16.0}, "current_weighted_mean_free_path_nm": {"along a": 16.1, "along c": 17.1}}, "on_the_0_K_Fermi_surface": {"electron_phonon_coupling": 0.199, "transport_coupling": {"along a": 0.22, "along c": 0.199}, "log_mean_phonon_meV": 16.5, "squared_plasma_energy_eV2": {"along a": 30.9, "along c": 18.4}}}}, "mean_resistivity_at_295_K": {"range_across_methods_as_percent_of_their_mean": 28.0, "over_copper's_in_the_same_functional": {"r²SCAN": 4.11, "PBEsol": 4.36, "RPBE": 4.79}}, "convergence_in_r²SCAN_at_295_K": {"meshes": {"electrons": [16, 16, 12], "phonons": [4, 4, 3], "scattering": [16, 16, 12]}, "compared_with": "only a scattering mesh of half the divisions", "largest_change_of_the_resistivity_along_an_axis_percent": -0.3}, "run_times": ["r²SCAN relaxation of the crystal, with a search for lower electronic states, in the DFT code (5 atoms): 43 s on 32 vCPUs (AMD EPYC).", "PBEsol relaxation of the crystal, with a search for lower electronic states, in the DFT code (5 atoms): 169 s on 32 vCPUs (Intel Xeon).", "RPBE relaxation of the crystal, with a search for lower electronic states, in the DFT code (5 atoms): 31 s on 32 vCPUs (AMD EPYC).", "r²SCAN phonons and phonon-limited resistivity, in the DFT code (5 atoms): 80 s on one H100.", "PBEsol phonons and phonon-limited resistivity, in the DFT code (5 atoms): 76 s on one H100.", "RPBE phonons and phonon-limited resistivity, in the DFT code, 2 runs (5 atoms): 54 to 69 s each on one H100.", "r²SCAN phonons and phonon-limited resistivity, in the DFT code (5 atoms): 567 s on 32 vCPUs (AMD EPYC).", "PBEsol phonons and phonon-limited resistivity, in the DFT code (5 atoms): 382 s on 32 vCPUs (AMD EPYC)."]}